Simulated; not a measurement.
{"series": "F going under NiAl(100)", "what_changes": "the coverage", "about": "These values are gathered from the members' own records, and the series may have further members that aren't given here. A pair of members is compared in the methods that have both. The methods disagree on it if two put it in opposite orders, each by more than any stated margin, and it's otherwise too close to tell if one is within that margin. Signs are counted likewise. A percentage is null where the mean size is within the margin. Agreement between methods doesn't show that they're right.", "quantities": [{"quantity": "the shallow state's energy over that on the face, in eV", "methods_and_checks": ["Plane-wave PAW DFT in VASP 6.6.1, with its usual datasets at 450 eV. rev-vdW-DF2 made the structures, from the proposals of the learned potential PET-MAD. RPBE, BEEF-vdW and r²SCAN+rVV10 are single points on those, with all lengths scaled to each one's own lattice. The face is an ideal one, in a small cell with no other defect, and energies are electronic unless they say otherwise. The shallow zone is the first 2 to 3 Å under the face, and the deep one the next as many. The values are for one atom going under, while any others stay on the face. Our check against measurements, mostly quoted ones, had only lone atoms in pure metals, with no halogen and only two on a lattice site. It added the interstitials' zero-point energies. For the deepest H's energy against the enthalpy of solution in the bulk, in 14 cases (H), rev-vdW-DF2 was off by a mean 0.11 eV (24% of their mean size), and by 21% in the changes between them, which met our mark. The first figure is 42% in RPBE, 52% in BEEF-vdW and 23% in r²SCAN+rVV10. For the face's state against the deepest, beside the enthalpy of segregation, in 15 cases (C, S, Si and H), rev-vdW-DF2 was off by a mean 0.29 eV (23% of their mean size), and by 56% in the changes between them, which missed our mark. The first figure is 25% in RPBE, 25% in BEEF-vdW and 30% in r²SCAN+rVV10. Those on a lattice site were off by 0.70 eV (50%) and 0.75 eV (79%), against measurements that we had marked beforehand as weak. For the barriers against measured ones, most of which are of diffusion in the bulk and were set beside the inner hop's, in 15 cases (C, H, N and O), rev-vdW-DF2 was off by a mean 0.24 eV (18% of their mean size), and by 34% in the changes between them, which missed our mark. The first figure is 17% in RPBE, 19% in BEEF-vdW and 19% in r²SCAN+rVV10."], "members": [{"member": "1.5 on each nm²", "note": "The clean slab may be a magnet, as its test with spin gave no usable energy.", "rev-vdW-DF2": 3.89, "RPBE": 4.14, "BEEF-vdW": 4.12, "r²SCAN+rVV10": 4.41}, {"member": "4.5 on each nm²", "note": "The clean slab may be a magnet, as its test with spin gave no usable energy. The state on the face isn't the lowest that was found. A structure with a further guest on another site lies 0.07 eV lower, in rev-vdW-DF2 on the structures' mesh, and such structures weren't sought for themselves. The shallow state isn't the lowest that was found. A structure with a further guest on another site lies 0.10 eV lower, in rev-vdW-DF2 on the structures' mesh, and such structures weren't sought for themselves. The top before the shallow state has a minimum on its inner side that lies 0.10 eV under that side's state, so the barrier from there is that much higher.", "rev-vdW-DF2": 3.62, "RPBE": 3.86, "BEEF-vdW": 3.84, "r²SCAN+rVV10": 4.02}, {"member": "10.6 on each nm²", "note": "The clean slab may be a magnet, as its test with spin gave no usable energy. The state on the face isn't the lowest that was found. A structure with one of the film's atoms moved by over 1.5 Å lies 0.22 eV lower, in rev-vdW-DF2 on the structures' mesh, and such structures weren't sought for themselves. The top before the shallow state has a minimum on its outer side that lies 0.22 eV under that side's state, so the barrier from there is that much higher. The top before the shallow state is mainly a motion of other atoms than the one that goes in, so its prefactors are rough. The top before the deep state may be a magnet, as its test with spin gave no usable energy.", "rev-vdW-DF2": 1.82, "RPBE": 2.04, "BEEF-vdW": 1.85, "r²SCAN+rVV10": 2.07}], "agreement": {"margin": 0.05, "all methods": {"on_each_member's_sign": {"agree": 3, "disagree": 0}, "on_each_pair's_order": {"agree": 3, "disagree": 0}}, "RPBE against rev-vdW-DF2": {"on_each_member's_sign": {"agree": 3, "disagree": 0}, "on_each_pair's_order": {"agree": 3, "disagree": 0}, "mean_difference": 0.237, "mean_absolute_difference_as_percent_of_the_mean_size": 7.6, "mean_absolute_difference_in_changes_between_members_as_percent_of_their_mean_size": 1.4}, "BEEF-vdW against rev-vdW-DF2": {"on_each_member's_sign": {"agree": 3, "disagree": 0}, "on_each_pair's_order": {"agree": 3, "disagree": 0}, "mean_difference": 0.16, "mean_absolute_difference_as_percent_of_the_mean_size": 5.1, "mean_absolute_difference_in_changes_between_members_as_percent_of_their_mean_size": 9.7}, "r²SCAN+rVV10 against rev-vdW-DF2": {"on_each_member's_sign": {"agree": 3, "disagree": 0}, "on_each_pair's_order": {"agree": 3, "disagree": 0}, "mean_difference": 0.39, "mean_absolute_difference_as_percent_of_the_mean_size": 12.5, "mean_absolute_difference_in_changes_between_members_as_percent_of_their_mean_size": 13.0}}}, {"quantity": "the deep state's energy over that on the face, in eV", "methods_and_checks": ["Plane-wave PAW DFT in VASP 6.6.1, with its usual datasets at 450 eV. rev-vdW-DF2 made the structures, from the proposals of the learned potential PET-MAD. RPBE, BEEF-vdW and r²SCAN+rVV10 are single points on those, with all lengths scaled to each one's own lattice. The face is an ideal one, in a small cell with no other defect, and energies are electronic unless they say otherwise. The shallow zone is the first 2 to 3 Å under the face, and the deep one the next as many. The values are for one atom going under, while any others stay on the face. Our check against measurements, mostly quoted ones, had only lone atoms in pure metals, with no halogen and only two on a lattice site. It added the interstitials' zero-point energies. For the deepest H's energy against the enthalpy of solution in the bulk, in 14 cases (H), rev-vdW-DF2 was off by a mean 0.11 eV (24% of their mean size), and by 21% in the changes between them, which met our mark. The first figure is 42% in RPBE, 52% in BEEF-vdW and 23% in r²SCAN+rVV10. For the face's state against the deepest, beside the enthalpy of segregation, in 15 cases (C, S, Si and H), rev-vdW-DF2 was off by a mean 0.29 eV (23% of their mean size), and by 56% in the changes between them, which missed our mark. The first figure is 25% in RPBE, 25% in BEEF-vdW and 30% in r²SCAN+rVV10. Those on a lattice site were off by 0.70 eV (50%) and 0.75 eV (79%), against measurements that we had marked beforehand as weak. For the barriers against measured ones, most of which are of diffusion in the bulk and were set beside the inner hop's, in 15 cases (C, H, N and O), rev-vdW-DF2 was off by a mean 0.24 eV (18% of their mean size), and by 34% in the changes between them, which missed our mark. The first figure is 17% in RPBE, 19% in BEEF-vdW and 19% in r²SCAN+rVV10."], "members": [{"member": "1.5 on each nm²", "note": "The clean slab may be a magnet, as its test with spin gave no usable energy.", "rev-vdW-DF2": 4.8, "RPBE": 5.04, "BEEF-vdW": 5.03, "r²SCAN+rVV10": 5.28}, {"member": "4.5 on each nm²", "note": "The clean slab may be a magnet, as its test with spin gave no usable energy. The state on the face isn't the lowest that was found. A structure with a further guest on another site lies 0.07 eV lower, in rev-vdW-DF2 on the structures' mesh, and such structures weren't sought for themselves. The shallow state isn't the lowest that was found. A structure with a further guest on another site lies 0.10 eV lower, in rev-vdW-DF2 on the structures' mesh, and such structures weren't sought for themselves. The top before the shallow state has a minimum on its inner side that lies 0.10 eV under that side's state, so the barrier from there is that much higher.", "rev-vdW-DF2": 4.58, "RPBE": 4.7, "BEEF-vdW": 4.71, "r²SCAN+rVV10": 5.02}, {"member": "10.6 on each nm²", "note": "The clean slab may be a magnet, as its test with spin gave no usable energy. The state on the face isn't the lowest that was found. A structure with one of the film's atoms moved by over 1.5 Å lies 0.22 eV lower, in rev-vdW-DF2 on the structures' mesh, and such structures weren't sought for themselves. The top before the shallow state has a minimum on its outer side that lies 0.22 eV under that side's state, so the barrier from there is that much higher. The top before the shallow state is mainly a motion of other atoms than the one that goes in, so its prefactors are rough. The top before the deep state may be a magnet, as its test with spin gave no usable energy.", "rev-vdW-DF2": 4.16, "RPBE": 4.33, "BEEF-vdW": 4.36, "r²SCAN+rVV10": 4.61}], "agreement": {"margin": 0.05, "all methods": {"on_each_member's_sign": {"agree": 3, "disagree": 0}, "on_each_pair's_order": {"agree": 3, "disagree": 0}}, "RPBE against rev-vdW-DF2": {"on_each_member's_sign": {"agree": 3, "disagree": 0}, "on_each_pair's_order": {"agree": 3, "disagree": 0}, "mean_difference": 0.177, "mean_absolute_difference_as_percent_of_the_mean_size": 3.9, "mean_absolute_difference_in_changes_between_members_as_percent_of_their_mean_size": 18.8}, "BEEF-vdW against rev-vdW-DF2": {"on_each_member's_sign": {"agree": 3, "disagree": 0}, "on_each_pair's_order": {"agree": 3, "disagree": 0}, "mean_difference": 0.187, "mean_absolute_difference_as_percent_of_the_mean_size": 4.1, "mean_absolute_difference_in_changes_between_members_as_percent_of_their_mean_size": 15.6}, "r²SCAN+rVV10 against rev-vdW-DF2": {"on_each_member's_sign": {"agree": 3, "disagree": 0}, "on_each_pair's_order": {"agree": 3, "disagree": 0}, "mean_difference": 0.457, "mean_absolute_difference_as_percent_of_the_mean_size": 10.1, "mean_absolute_difference_in_changes_between_members_as_percent_of_their_mean_size": 6.3}}}, {"quantity": "the barrier from the face to the shallow state, in eV"}, {"quantity": "the barrier from the shallow state to the deep state, in eV", "methods_and_checks": ["Plane-wave PAW DFT in VASP 6.6.1, with its usual datasets at 450 eV. rev-vdW-DF2 made the structures, from the proposals of the learned potential PET-MAD. RPBE, BEEF-vdW and r²SCAN+rVV10 are single points on those, with all lengths scaled to each one's own lattice. The face is an ideal one, in a small cell with no other defect, and energies are electronic unless they say otherwise. The shallow zone is the first 2 to 3 Å under the face, and the deep one the next as many. The values are for one atom going under, while any others stay on the face. Our check against measurements, mostly quoted ones, had only lone atoms in pure metals, with no halogen and only two on a lattice site. It added the interstitials' zero-point energies. For the deepest H's energy against the enthalpy of solution in the bulk, in 14 cases (H), rev-vdW-DF2 was off by a mean 0.11 eV (24% of their mean size), and by 21% in the changes between them, which met our mark. The first figure is 42% in RPBE, 52% in BEEF-vdW and 23% in r²SCAN+rVV10. For the face's state against the deepest, beside the enthalpy of segregation, in 15 cases (C, S, Si and H), rev-vdW-DF2 was off by a mean 0.29 eV (23% of their mean size), and by 56% in the changes between them, which missed our mark. The first figure is 25% in RPBE, 25% in BEEF-vdW and 30% in r²SCAN+rVV10. Those on a lattice site were off by 0.70 eV (50%) and 0.75 eV (79%), against measurements that we had marked beforehand as weak. For the barriers against measured ones, most of which are of diffusion in the bulk and were set beside the inner hop's, in 15 cases (C, H, N and O), rev-vdW-DF2 was off by a mean 0.24 eV (18% of their mean size), and by 34% in the changes between them, which missed our mark. The first figure is 17% in RPBE, 19% in BEEF-vdW and 19% in r²SCAN+rVV10."], "members": [{"member": "1.5 on each nm²", "note": "The clean slab may be a magnet, as its test with spin gave no usable energy.", "rev-vdW-DF2": 1.02, "RPBE": 1.01, "BEEF-vdW": 1.04, "r²SCAN+rVV10": 1.02}, {"member": "4.5 on each nm²", "note": "The clean slab may be a magnet, as its test with spin gave no usable energy. The state on the face isn't the lowest that was found. A structure with a further guest on another site lies 0.07 eV lower, in rev-vdW-DF2 on the structures' mesh, and such structures weren't sought for themselves. The shallow state isn't the lowest that was found. A structure with a further guest on another site lies 0.10 eV lower, in rev-vdW-DF2 on the structures' mesh, and such structures weren't sought for themselves. The top before the shallow state has a minimum on its inner side that lies 0.10 eV under that side's state, so the barrier from there is that much higher.", "rev-vdW-DF2": 1.08, "RPBE": 0.97, "BEEF-vdW": 1.02, "r²SCAN+rVV10": 1.15}], "agreement": {"margin": 0.05, "all methods": {"on_each_member's_sign": {"agree": 2, "disagree": 0}, "on_each_pair's_order": {"agree": 0, "disagree": 0, "too_close_to_tell": 1}}, "RPBE against rev-vdW-DF2": {"on_each_member's_sign": {"agree": 2, "disagree": 0}, "on_each_pair's_order": {"agree": 0, "disagree": 0, "too_close_to_tell": 1}, "mean_difference": -0.06, "mean_absolute_difference_as_percent_of_the_mean_size": 5.7, "mean_absolute_difference_in_changes_between_members_as_percent_of_their_mean_size": 166.7}, "BEEF-vdW against rev-vdW-DF2": {"on_each_member's_sign": {"agree": 2, "disagree": 0}, "on_each_pair's_order": {"agree": 0, "disagree": 0, "too_close_to_tell": 1}, "mean_difference": -0.02, "mean_absolute_difference_as_percent_of_the_mean_size": 3.8, "mean_absolute_difference_in_changes_between_members_as_percent_of_their_mean_size": 133.3}, "r²SCAN+rVV10 against rev-vdW-DF2": {"on_each_member's_sign": {"agree": 2, "disagree": 0}, "on_each_pair's_order": {"agree": 1, "disagree": 0}, "mean_difference": 0.035, "mean_absolute_difference_as_percent_of_the_mean_size": 3.3, "mean_absolute_difference_in_changes_between_members_as_percent_of_their_mean_size": 116.7}}}]}